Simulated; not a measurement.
{"formula": "Rh3Ir2Pt3", "space_group": "Immm", "property": "Bader charges", "method": {"name": "r²SCAN, with Bader's analysis of the density", "program": "our DFT code", "known_error": "In our tests on over 100 crystals, our DFT code's and VASP's mean charges of an element differed by 0.01 e in the median, and by about 0.3 e at most, in perchlorates, where our DFT code's match a calculation with all the electrons."}, "notes": ["A Bader charge is not an oxidation state: in a salt it's usually smaller, and in an alloy it also counts how the atoms share the space.", "Our own script averages the atoms' charges, and gives any maximum of the density on a bond between two like atoms of a non-metal or metalloid to those atoms.", "Electrons between the atoms, as in an electride, count as an atom's unless the density has a maximum there.", "The values leave out spin–orbit coupling."], "values": {"mean_charges_e": {"Rh": 0.18, "Ir": 0.04, "Pt": -0.2}, "mean_basin_volumes_Å3": {"Rh": 13.3, "Ir": 14.5, "Pt": 15.4}}, "structure": {"cell": {"a": 3.858, "b": 3.86, "c": 15.495}, "sites": [["Rh", "2a", 0, 0, 0], ["Rh", "4j", 0.5, 0, 0.3712], ["Ir", "4i", 0, 0, 0.2503], ["Pt", "2c", 0.5, 0.5, 0], ["Pt", "4j", 0.5, 0, 0.1267]], "relaxed_in": "r²SCAN", "starting_structure": "a calculated one from the Alexandria database"}, "ground_state": {"method": "r²SCAN", "program": "our DFT code", "energy_above_hull_meV_per_atom": 35, "magnetic_order": "none"}, "run_times": {"this_property": ["Our DFT code, r²SCAN single point with Bader charges (8 atoms, 800 k-points): 45 s on 4 vCPUs (AMD EPYC)."]}}